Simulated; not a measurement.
{"what": "the Ta 4f XPS line, atom by atom", "series": ["the Ta 4f line in this stack, by the atom's bonds and depth, with typical atoms of the commonest and the most unlike bondings", "the Ta 4f line of Ta in each bonding at an interface, from that of the TaN electrode there, by the stack"], "stack": "amorphous Al₂O₃ between TaN(001) electrodes with 4.8 more O per nm²", "model": "The clean cell has 327 atoms and an area of 126 Å², with sides of 11.2 and 11.2 Å. It repeats the electrode and the oxide with no vacuum, so it's a shorted capacitor with two interfaces, whose outer planes of metal are 19.5 Å apart. The electrode is 5 atomic planes of stoichiometric rock-salt TaN(001). It has r²SCAN's lattice. The oxide has 6 O atoms beyond its formula for each interface. So thin a glass lies partly in layers along the electrodes. In r²SCAN this glass's bands lie about 0.4 eV higher in its middle than near its faces, which a charged defect feels. The learned potential PET-MAD melted the oxide and cooled it over 19 ps to its bulk's density, with springs that kept the electrode whole and the layers from mixing. r²SCAN took the lowest of 3 such stacks, tried 28 local disturbances on it (none of the last round lowered it by over 0.06 eV), and relaxed its atoms and period. It is one model, and a real interface has many structures. A barrier comes from a straight line through the oxide's inner potentials, extended towards the metal, though in a glass they can bend. ", "method": "XPS binding energies by ΔSCF in VASP 6.6.1, with plane waves to 420 eV and PAW potentials, in the meta-GGA r²SCAN, the meta-GGA LAK and the GGA PBEsol, each self-consistent. A binding energy is the total energy with one core electron taken from one atom, less the ground state's, with the atoms held. The valence electrons relax about the hole. The hole is spherical and has no spin, and the other core electrons are frozen, so there are no multiplets, spin–orbit splittings, satellites or widths. The structures were relaxed beforehand in our DFT code's r²SCAN. The runs have the one k-point (¼, ¼, 0), 0.2 eV of Gaussian smearing and no spin. The electron goes to the Fermi level, so the cell stays neutral. The hole's periodic images are removed by this study's own model of a Gaussian charge between grounded plates, with the oxide's calculated optical permittivity. The metal's electrons screen the hole, partly on its own atom, whose gain is counted in the bands within about 1 eV of the Fermi level. Holes are made only in the metal and within about 5.5 Å of it, since in so small a cell a further one and its images can pull the oxide's conduction band down to the Fermi level. The PAW files are Al_GW, N, O and Ta_sv_GW. Where mixing didn't settle, a run went on by direct minimisation, and any error from FEXCP is that first try's.", "known_errors": "Against measurements, this study's HSE06 values (r²SCAN's at metals) were off on average by 0.32 eV (28.4%) in 55 shifts of atoms at interfaces or defects (with the right sign in 50 of the 51 of 0.3 eV or more), 0.33 eV (12.1%) in 16 shifts between layers (with the right sign in 16 of the 16 of 0.3 eV or more) and 0.42 eV (42% of a typical shift of 1 eV) in 38 lines counted from another element's or from a metal's Fermi level. Our marks are 25% with nine right signs in ten for each of the first two groups, and 0.5 eV for the third. By those, the first misses. Without GeO₂'s values, whose miss led us to change Ge's PAW file, the first group was 0.29 eV (26.6%) off, and the first misses. 49 more measured values have no calculated one. A measured peak's assignment to a bonding is itself often inferred, and some were measured on another shell, as Ga's and Ge's 3d. As a test of the frozen core, HSE06's shifts between gas molecules were set against all-electron ΔSCF in PySCF: Ta 4f was, in one shift, 0.02 eV (1%) too small. The oxide's binding energies include this model's interface dipole, and are probably too high: against 18 measurements, such stacks' barriers for electrons in our DFT code's HSE06 were 0.8 eV off on average (25%) with oxidised interfaces and 1.3 eV (42%) with stoichiometric ones, mostly too low. In r²SCAN, in two stacks on Ru, a 4 × 4 mesh of k-points lowered the metal's line by 0.12 to 0.13 eV, which can be most of a metal atom's shift, and six of the oxide's by up to 0.06 eV (6% of a shift of 1 eV). In four stacks, twice the area moved eight of the oxide's lines by −0.07 to +0.12 eV. It raised most those whose hole draws part of an electron into the oxide, as happens where the barrier is low. ", "conventions": "A shift is positive where the binding energy is higher, and counts from a layer's mean line in the clean stack: Ta 4f from that of the electrode. A mean line is that of the layer's regular inner atoms, with their mean initial state and the mean screening of up to three of them. In the oxide they are those 3 to 5.5 Å from the metal, which screens them more than it would a thick film, and so unevenly that this zero is uncertain by a few tenths of an eV. A shift's initial-state part is that of the core's Kohn–Sham level in the ground state, and its final-state part is the rest, which comes from how the hole is screened. Each binding energy is calculated as a difference from the same line in a gas. A shift uses no measured value. Bader charges are our DFT code's, in r²SCAN, without the hole. Atoms keep their numbers in the clean stack. A depth counts from the plane that divides two layers, which an interface's own atoms can lie on either side of.", "mean_lines": [{"line": "Ta 4f", "layer": "electrode", "inner_atoms": 13, "of_which_a_hole_counts_in_the_mean": 1, "shift_eV": "the zero", "Ta 4f binding energy from the Fermi level, less that of gaseous TaF₅ from the vacuum, eV": {"r²SCAN": -11.74, "LAK": -11.65, "PBEsol": -11.28}, "standard_deviation_of_their_initial_state_shifts_in_PBEsol_eV": 0.23}], "atoms_with_a_hole": [{"atom": "Ta78", "place": "4.4 Å into the electrode from the electrode's outer plane at interface 1", "bonds_angstrom": {"N103": 2.152, "N51": 2.157, "N75": 2.172, "N53": 2.188, "N59": 2.262, "N63": 2.268}, "bader_charge": 1.91, "Ta 4f shift, eV": {"r²SCAN": 0.05, "LAK": 0.06, "PBEsol": 0.01}, "parts_of_PBEsol's_shift_eV": {"initial_state": 0.01, "final_state": 0.0}, "Ta 4f binding energy from the Fermi level, less that of gaseous TaF₅ from the vacuum, eV": {"r²SCAN": -11.69, "LAK": -11.58, "PBEsol": -11.27}}, {"atom": "Ta81", "place": "2.3 Å into the electrode from the electrode's outer plane at interface 1", "bonds_angstrom": {"N105": 2.174, "N53": 2.202, "N80": 2.204, "N103": 2.211, "N89": 2.245, "N79": 2.268, "Ta58": 2.708}, "bader_charge": 1.76, "Ta 4f shift, eV": {"r²SCAN": -0.35, "LAK": -0.36, "PBEsol": -0.32}, "parts_of_PBEsol's_shift_eV": {"initial_state": -0.32, "final_state": 0.0}, "Ta 4f binding energy from the Fermi level, less that of gaseous TaF₅ from the vacuum, eV": {"r²SCAN": -12.09, "LAK": -12.0, "PBEsol": -11.6}}, {"atom": "Ta96", "place": "2.3 Å into the electrode from the electrode's outer plane at interface 1", "bonds_angstrom": {"N114": 2.184, "N91": 2.187, "N92": 2.235, "N85": 2.257, "N84": 2.264, "N62": 2.337, "Ta74": 2.77, "Ta67": 2.821}, "bader_charge": 1.62, "Ta 4f shift, eV": {"r²SCAN": -0.36, "LAK": -0.39, "PBEsol": -0.32}, "parts_of_PBEsol's_shift_eV": {"initial_state": -0.35, "final_state": 0.03}, "Ta 4f binding energy from the Fermi level, less that of gaseous TaF₅ from the vacuum, eV": {"r²SCAN": -12.1, "LAK": -12.03, "PBEsol": -11.6}}, {"atom": "Ta117", "place": "0.5 Å outside the electrode's outer plane at interface 1", "bonds_angstrom": {"O215": 1.815, "N112": 2.099, "N106": 2.165, "N113": 2.206, "N107": 2.246}, "bader_charge": 2.49, "Ta 4f shift, eV": {"r²SCAN": 1.15, "LAK": 1.16, "PBEsol": 0.99}, "parts_of_PBEsol's_shift_eV": {"initial_state": 0.83, "final_state": 0.16}, "Ta 4f binding energy from the Fermi level, less that of gaseous TaF₅ from the vacuum, eV": {"r²SCAN": -10.59, "LAK": -10.48, "PBEsol": -10.29}}, {"atom": "Ta19", "place": "in the electrode's outer plane at interface 2", "bonds_angstrom": {"O212": 1.851, "N16": 2.065, "N1": 2.163, "N8": 2.219, "N37": 2.273, "N7": 2.307}, "bader_charge": 2.49, "Ta 4f shift, eV": {"r²SCAN": 0.79, "LAK": 0.83, "PBEsol": 0.61}, "parts_of_PBEsol's_shift_eV": {"initial_state": 0.41, "final_state": 0.2}, "Ta 4f binding energy from the Fermi level, less that of gaseous TaF₅ from the vacuum, eV": {"r²SCAN": -10.95, "LAK": -10.81, "PBEsol": -10.67}}, {"atom": "Ta5", "place": "in the electrode's outer plane at interface 2", "bonds_angstrom": {"O313": 2.039, "N3": 2.221, "N11": 2.246, "N1": 2.256, "N27": 2.277, "N2": 2.283}, "bader_charge": 2.02, "Ta 4f shift, eV": {"r²SCAN": -0.07, "LAK": -0.08, "PBEsol": -0.08}, "parts_of_PBEsol's_shift_eV": {"initial_state": 0.02, "final_state": -0.1}, "Ta 4f binding energy from the Fermi level, less that of gaseous TaF₅ from the vacuum, eV": {"r²SCAN": -11.81, "LAK": -11.73, "PBEsol": -11.37}}, {"atom": "Ta15", "place": "in the electrode's outer plane at interface 2", "bonds_angstrom": {"O263": 2.114, "N4": 2.209, "N10": 2.225, "N23": 2.244, "N11": 2.281, "N33": 2.326, "Ta44": 2.732}, "bader_charge": 1.82, "Ta 4f shift, eV": {"r²SCAN": -0.17, "LAK": -0.19, "PBEsol": -0.16}, "parts_of_PBEsol's_shift_eV": {"initial_state": -0.18, "final_state": 0.02}, "Ta 4f binding energy from the Fermi level, less that of gaseous TaF₅ from the vacuum, eV": {"r²SCAN": -11.91, "LAK": -11.84, "PBEsol": -11.44}}], "agreement_of_the_functionals_on_those_shifts": {"margin": 0.1, "all methods": {"on_each_atom's_sign": {"agree": 5, "disagree": 0, "too_close_to_tell": 2}, "on_each_pair's_order": {"agree": 18, "disagree": 0, "too_close_to_tell": 3}}, "LAK against r²SCAN": {"on_each_atom's_sign": {"agree": 5, "disagree": 0, "too_close_to_tell": 2}, "on_each_pair's_order": {"agree": 19, "disagree": 0, "too_close_to_tell": 2}, "mean_difference": -0.00143, "mean_absolute_difference_as_percent_of_the_mean_size": 4.4, "mean_absolute_difference_in_changes_between_atoms_as_percent_of_their_mean_size": 4.1}, "PBEsol against r²SCAN": {"on_each_atom's_sign": {"agree": 5, "disagree": 0, "too_close_to_tell": 2}, "on_each_pair's_order": {"agree": 18, "disagree": 0, "too_close_to_tell": 3}, "mean_difference": -0.0443, "mean_absolute_difference_as_percent_of_the_mean_size": 16.0, "mean_absolute_difference_in_changes_between_atoms_as_percent_of_their_mean_size": 15.5}}, "PBEsol's initial-state shifts of all the Ta atoms, with no hole": [{"layer": "electrode", "bonded_to": "six N", "atoms": 28, "mean_eV": -0.02, "range_eV": [-0.32, 0.48]}, {"layer": "electrode", "bonded_to": "six N and one Ta", "atoms": 9, "mean_eV": -0.24, "range_eV": [-0.41, -0.04]}, {"layer": "electrode", "bonded_to": "six N and two Ta", "atoms": 2, "mean_eV": -0.36, "range_eV": [-0.36, -0.35]}, {"layer": "electrode", "bonded_to": "five N and one O", "atoms": 24, "mean_eV": 0.31, "range_eV": [-0.08, 0.7]}, {"layer": "electrode", "bonded_to": "five N, one O and one Ta", "atoms": 1, "mean_eV": -0.18}, {"layer": "electrode", "bonded_to": "four N and one O", "atoms": 1, "mean_eV": 0.83}], "median minutes for one hole on 32 CPUs, with each functional starting from the last one's orbitals": {"PBEsol": 8.7, "r²SCAN": 18.8, "LAK": 15.8}, "run_times": ["single points of the ground state in VASP, in PBEsol, then r²SCAN, then LAK (327 atoms): 1,024 s on 32 vCPUs (Intel Xeon).", "single points with a core hole in VASP, in PBEsol, then r²SCAN, then LAK, 7 runs (327 atoms): 2,274 to 5,176 s each on 32 vCPUs (AMD EPYC, Intel Xeon)."]}